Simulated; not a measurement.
{"formula": "Ti6O", "space_group": "Cmmm", "property": "plasma frequency and Fermi velocity", "method": {"name": "r²SCAN", "program": "The DFT code and BoltzTraP2 26.3.1", "known_error": "In our tests on 28 metals, its plasma frequencies missed the measured ones by 13% in the median and were mostly too high, most of all in the magnets Fe and FeSn, at 1.7 and 2.6 times the measured."}, "notes": ["BoltzTraP2 interpolated the bands from 888 irreducible k-points. The sums over the Fermi surface are at 300 K, without spin–orbit coupling. The plasma frequency is Drude's, unscreened. All electrons are taken to have one mean free path λ, which isn't calculated. Correlations that make electrons heavier are left out."], "values": {"plasma_frequency_eV": 3.06, "rms_fermi_velocity_1e5_m_per_s": 2.78, "resistivity_times_mean_free_path_1e-16_ohm_m2": 15.5, "lowest_plasma_frequency_eV": 1.82, "highest_plasma_frequency_eV": 3.75, "resistivity_times_mean_free_path_along_best_axis_1e-16_ohm_m2": 11.0, "resistivity_times_mean_free_path_along_worst_axis_1e-16_ohm_m2": 38.1}, "structure": {"cell": {"a": 4.456, "b": 8.171, "c": 5.747}, "sites": [["Ti", "2a", 0, 0, 0], ["Ti", "2d", 0, 0, 0.5], ["Ti", "8n", 0, 0.3256, 0.2534], ["O", "2b", 0.5, 0, 0]], "relaxed_in": "r²SCAN", "starting_structure": "a calculated one from the Open Quantum Materials Database"}, "ground_state": {"method": "r²SCAN", "program": "dft", "energy_above_hull_meV_per_atom": 22, "magnetic_order": "none"}, "notes_on_the_results": {"notes": ["The plasma frequency is 3.75 eV along a, 3.29 along b and 1.82 along c, with a root mean square of 3.06. On their own k-mesh, these sums have 0.69 states per eV and atom at the Fermi level.", "The resistivity times λ is 11.0 × 10⁻¹⁶ Ω m² along a, 13.1 along b and 38.1 along c, with a harmonic mean of 15.5.", "The remaining notes are on the crystal's structure and ground state.", "The crystal lies 22 meV per atom above another structure of this formula, a measured one (COD 1529015) in space group P-31c."]}, "run_times": {"this_property": ["r²SCAN single point with band energies (7 atoms, 480 k-points, bands at 136 k-points): 19 s on 4 vCPUs (AMD EPYC).", "r²SCAN single point with band energies, 4 runs (7 atoms, 480 k-points): from 7 s (bands at 320 k-points) to 12 s (bands at 888 k-points) on 16 vCPUs (AMD EPYC), summing to 38 s.", "BoltzTraP2, band interpolation and Boltzmann transport, 3 runs (7 atoms): from 5 s (7 bands, 136 irreducible k-points) to 8 s (7 bands, 888 irreducible k-points) on 4 vCPUs (Intel Xeon), summing to 19 s.", "Together these used 13 vCPU-minutes."]}}